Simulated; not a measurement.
{"formula": "RbAuZrS3", "space_group": "P2_1/m", "property": "effective masses", "method": {"name": "r²SCAN+rVV10 without spin–orbit coupling or phonons, as the bare bands' conductivity masses, averaged over each edge's carriers at 300 K", "program": "The DFT code and BoltzTraP2 26.3.1", "known_error": "In our tests against HSE06 with spin–orbit coupling, r²SCAN's mean masses were 8% off for the electrons of 12 semiconductors and 13% off for the holes of nine, which were mostly too light."}, "notes": ["A carrier's mass is the harmonic mean over directions.", "The distance to the next band is the least at one k-point, among the states within 0.1 eV of the edge.", "Spin–orbit coupling on its heavy atoms can change the masses markedly.", "Coordinates of k are in the reciprocal axes of the conventional cell."], "caution": "The crystal's structure or ground state is in some doubt; see the notes after the results.", "values": {"electron_mass_mₑ": 1.1, "electron_masses_by_direction_mₑ": {"along b": 0.64, "along [101]": 0.92, "at 6° from [10−1]": 28}, "electron_density_of_states_mass_mₑ": 1.6, "effective_density_of_conduction_states_at_300_K_per_cm3": 5.3e+19, "conduction_bottom_at": "zone-boundary point k = (0.5, 0, 0)", "distance_to_the_next_conduction_band_eV": 0.11, "hole_mass_mₑ": 1.0, "hole_masses_by_direction_mₑ": {"along b": 0.43, "at 5° from a": 2.1, "at 5° from the normal to the ab plane": 5.6}, "hole_density_of_states_mass_mₑ": 2.0, "effective_density_of_valence_states_at_300_K_per_cm3": 7e+19, "valence_top_at": "zone-boundary point k = (0.5, 0, −0.5)", "distance_to_the_next_valence_band_eV": 0.87}, "structure": {"cell": {"a": 8.646, "b": 3.729, "c": 9.717, "beta": 110.79}, "sites": [["Rb", "2e", 0.2221, 0.25, 0.2421], ["Au", "2e", 0.1148, 0.25, 0.543], ["Zr", "2e", 0.6808, 0.25, 0.1549], ["S", "2e", 0.1254, 0.25, 0.8586], ["S", "2e", 0.54, 0.25, 0.8709], ["S", "2e", 0.6948, 0.25, 0.4226]], "relaxed_in": "r²SCAN+rVV10", "starting_structure": "a calculated one from the Alexandria database"}, "ground_state": {"method": "r²SCAN+rVV10", "program": "dft", "energy_above_hull_meV_per_atom": 9, "magnetic_order": "none"}, "notes_on_the_results": {"notes": ["The remaining notes are on the crystal's structure and ground state.", "At its size, the gap in r²SCAN+rVV10 is typically 20 to 40% too narrow, by our tests, and can be under half the real one."]}, "run_times": {"this_property": ["r²SCAN+rVV10 single point with band energies, 6 runs (12 atoms, 84 k-points): from 11 s (bands at 59 k-points) to 26 s (bands at 320 k-points) on 16 vCPUs, summing to 1.8 min.", "BoltzTraP2, band interpolation and Boltzmann transport (12 atoms, 4 bands, 739 irreducible k-points): 25 s on 4 vCPUs (AMD EPYC).", "Together these used 30 vCPU-minutes."]}}